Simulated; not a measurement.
{"material": "an amorphous solid of 50.0% Se, 50.0% Te by atoms", "nominal_atomic_percent": {"Se": 50.0, "Te": 50.0}, "how_its_cells_were_made": "A learned potential (a NEP) cooled 6 melts of about 100 atoms (starting temperature 1200 K) at 0.7 K/ps, under 0.3 GPa, and another, PET-MAD, annealed them. VASP, in r²SCAN+rVV10 without spin, then relaxed each glass's atoms and volume at 0 K. The melts were cooled under a load, which was chosen to bring six trial glasses near their measured densities. So fast a quench leaves more disorder than a real glass has, and the composition may really crystallise or unmix.", "cell": "Number 3 of 6. One cell's values scatter about the glass's.", "atoms_in_the_cell": {"Se": 50, "Te": 50}, "structure": {"method": "A learned potential's quench, last relaxed in r²SCAN+rVV10 by our DFT code.", "cubic_cell_side_angstrom": 14.876, "positions_angstrom": {"Se": [[9.54, 7.45, 7.94], [8.46, 1.32, 9.0], [1.74, 9.17, 7.42], [6.46, 8.84, 7.48], [5.67, 7.12, 0.5], [13.82, 8.67, 2.3], [9.44, 7.91, 5.58], [5.48, 2.79, 14.13], [11.12, 6.91, 13.42], [10.05, 11.77, 11.73], [3.34, 3.67, 9.34], [1.7, 8.55, 14.47], [6.2, 8.08, 3.98], [7.49, 2.21, 5.03], [4.11, 10.83, 2.64], [9.01, 6.17, 2.17], [0.21, 12.46, 1.64], [5.21, 5.73, 12.13], [10.75, 0.09, 6.39], [0.72, 12.75, 5.85], [7.97, 8.4, 12.31], [2.16, 6.27, 14.82], [10.99, 12.2, 0.67], [0.49, 7.02, 10.49], [3.34, 5.11, 3.18], [13.17, 8.08, 13.4], [8.88, 2.53, 12.75], [6.19, 12.09, 14.47], [7.87, 2.67, 2.74], [11.6, 8.1, 4.85], [2.89, 8.85, 11.21], [7.3, 14.17, 6.36], [9.59, 0.04, 10.52], [12.4, 1.71, 11.3], [11.34, 11.07, 8.41], [2.99, 12.68, 6.41], [6.12, 6.68, 6.62], [0.47, 3.8, 12.42], [13.72, 3.07, 3.26], [10.53, 5.12, 9.92], [14.45, 12.28, 7.83], [9.17, 8.41, 1.64], [2.71, 3.17, 12.99], [3.79, 6.31, 6.79], [14.1, 14.6, 1.91], [4.15, 1.19, 4.45], [1.51, 3.49, 5.98], [8.9, 13.33, 1.59], [13.04, 0.1, 9.64], [8.76, 3.7, 6.29]], "Te": [[12.05, 6.26, 8.09], [3.09, 1.29, 11.28], [2.66, 14.1, 13.18], [1.16, 12.45, 11.57], [6.04, 13.84, 4.12], [0.59, 5.72, 6.79], [4.87, 2.07, 1.68], [8.68, 4.62, 14.81], [5.79, 5.48, 2.44], [14.11, 1.64, 13.14], [2.18, 1.49, 0.98], [11.94, 10.73, 4.49], [11.23, 2.55, 6.67], [3.63, 6.22, 10.21], [4.49, 10.48, 12.95], [11.32, 3.43, 3.83], [12.55, 14.42, 4.14], [4.46, 12.91, 1.26], [13.69, 11.17, 14.72], [14.46, 1.78, 5.99], [7.54, 6.03, 11.1], [3.02, 10.44, 9.18], [13.53, 12.91, 12.59], [6.6, 9.3, 1.73], [11.25, 3.85, 0.68], [7.94, 13.43, 11.91], [7.01, 2.97, 10.44], [2.79, 7.15, 4.58], [0.36, 0.81, 8.59], [1.42, 9.41, 1.98], [5.42, 3.06, 8.04], [11.79, 4.83, 12.08], [14.81, 5.1, 0.36], [10.02, 11.62, 6.16], [14.37, 4.86, 9.25], [9.87, 10.51, 13.96], [5.75, 10.31, 5.43], [5.04, 13.84, 9.7], [14.09, 9.73, 7.71], [7.99, 11.74, 3.51], [13.98, 6.11, 2.83], [6.54, 10.18, 11.19], [6.7, 12.31, 7.99], [9.75, 9.57, 9.73], [10.12, 0.69, 3.05], [13.54, 8.72, 10.92], [1.93, 0.34, 3.49], [3.81, 0.08, 7.46], [7.25, 0.89, 13.79], [11.09, 1.11, 0.46]]}}, "density": {"method": "The volume that VASP's r²SCAN+rVV10 gave after the learned potential's quench.", "known_error": "It was about 4% under the measured density in 32 chalcogenide glasses and films.", "g_per_cm3": 5.21}, "thermal_conductivity": {"method": "Calculated by the harmonic theory of Allen and Feldman, in r²SCAN+rVV10 without spin, by our plane-wave PAW DFT code. That relaxed the cell's atoms again at its volume, to 0.003 eV/Å, and found its force constants by perturbation theory, at 300 eV and Γ. They were interpolated to 4×4×4 wavevectors. The long-ranged forces of the Born charges are left out in this cell, where the filled and empty levels at that k-point, which may be a defect's, lie within 0.5 eV, and the levels there are smeared by 0.05 eV. A mode's diffusivity sums its couplings to the others by the heat flux, and we gave that sum's delta function a Gaussian's standard deviation of 0.29 meV, which is four spacings of the lower half of the modes. The modes have Bose–Einstein statistics, and the structure is frozen at every temperature. Anharmonicity, the long free paths of sound waves, any electrons' heat and a film's interfaces are left out.", "known_error": "It usually reads low, and it failed its check on changes. For about 35 chalcogenide glasses and films at room temperature, it gave a median of about 0.75 of the measured value, and 0.6 to 1.15 for eight in ten. Most bulk selenides read about 0.7, as did Ge₂Sb₂Te₅, the best-measured film, while one laboratory's films and two Te-rich glasses mostly read high. It followed the changes among bulk Ge–Ga–Se glasses, but among like tellurides it did worse than assuming none. Other temperatures are unchecked, and many such glasses soften or crystallise below 600 K.", "cautions": ["Some of these results are doubtful; see the notes after them."], "at_300_k_w_per_m_k": 0.144, "along_x_y_and_z_at_300_k_w_per_m_k": [0.15, 0.147, 0.135], "by_temperature_w_per_m_k": {"100 K": 0.136, "150 K": 0.141, "200 K": 0.143, "250 K": 0.144, "300 K": 0.144, "400 K": 0.145, "500 K": 0.145, "600 K": 0.145}, "notes_on_the_results": {"cautions": ["In this cell, some interpolated modes away from Γ are imaginary, and are left out."]}}, "run_times": ["r²SCAN+rVV10 relaxation, perturbation theory and Allen–Feldman sums in our DFT code (100 atoms): 3,069 s on 16 vCPUs (AMD EPYC)."]}